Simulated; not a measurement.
{"formula": "Ca3Pt2Ge3", "space_group": "Cmcm", "property": "optical response and colour of a metal", "method": {"name": "r²SCAN", "program": "dft", "known_error": "In our tests on 21 metals, its reflectance near 633 nm missed the measured one by 4 percentage points in the median, but by 19 to 28 in copper, TiN and AuAl₂, and in an earlier test by 38 in VN."}, "notes": ["The spectrum is that of independent particles, without local fields or spin–orbit coupling. The free electrons' damping isn't calculated, but taken as 0.1 eV. The transitions between bands are smeared by 0.1 eV, and their lifetimes, which would smooth peaks and dips, are left out.", "A reflectance is a flat surface's at normal incidence, and the colour is that of its mirror reflection in daylight. They and ε are means over polarisations. The film is free-standing and has that mean ε, and the sunlight is AM1.5G. The sphere is far smaller than the wavelength, and a value for a range is a mean over photon energy. The dip is the lowest clear local minimum from 390 to 750 nm, and its place is only rough.", "The lowest plasmon is taken as the first energy at which ε₁ rises through zero with an ε₂ under 2, or under 5 if that zero is sharp. The strongest peak of energy loss can lie far higher. Over 8 eV ε₁ often grazes zero, so the plasmon can be many eV wide, and another zero could have counted. Its energy hasn't been tested against measurement."], "values": {"unscreened_plasma_energy_of_free_electrons_eV": 3.52, "least_unscreened_plasma_energy_over_polarisations_eV": 2.46, "polarisation_of_plasmon_and_onset": "along a", "lowest_plasmon_eV": 13.93, "interband_onset_eV": null, "reflectance_percent": {"450 nm": 44, "550 nm": 43, "633 nm": 42, "650 nm": 41}, "permittivity_at_633_nm": {"ε1": 4.4, "ε2": 12}, "dip_in_reflectance": {"wavelength_nm": 690, "reflectance_percent": 38}, "interband_ε2": {"0.5 eV": 46, "0.75 eV": 25, "1 eV": 26, "1.25 eV": 18, "1.5 eV": 12, "2 eV": 12, "3 eV": 12, "5 eV": 6.5}, "colour_CIELAB": {"L*": 72, "a*": -1, "b*": -1, "C*": 2}, "sunlight_absorbed_by_an_opaque_piece_percent": 49, "daylight_through_a_10_nm_film_percent": 33, "width_of_hyperbolic_range_eV": 0.0, "absorption_of_a_small_sphere_in_water_um2_per_um3": {"400 to 700 nm": 18, "700 to 1350 nm": 8.8}, "mean_interband_ε2_from_800_to_2500_nm": 23}, "structure": {"cell": {"a": 4.36, "b": 10.635, "c": 14.523}, "sites": [["Ca", "4c", 0, 0.1328, 0.25], ["Ca", "8f", 0, 0.4146, 0.1117], ["Pt", "8f", 0, 0.2972, 0.6002], ["Ge", "4c", 0, 0.8326, 0.25], ["Ge", "8f", 0, 0.1254, 0.0354]], "relaxed_in": "r²SCAN", "starting_structure": "a calculated one from the Alexandria database"}, "ground_state": {"method": "r²SCAN", "program": "dft", "energy_above_hull_meV_per_atom": 12, "magnetic_order": "none"}, "notes_on_the_results": {"notes": ["The free electrons' plasma energy is 3.52 eV (4.9 along a, 2.5 along b and 2.7 along c). The plasmon is given for light polarised along a, where the crystal conducts best. That polarisation's ε₁ first rises through zero at 1.79 eV, but with an ε₂ of 8.7 that is too damped to count as a plasmon. The lowest zero that is sharp, or has little loss, is the plasmon at 13.93 eV.", "Up to 8 eV, the mean ε₂ of the transitions between bands has a local peak of 14 at 2.4 eV. For light polarised along a, the ε₂ of the transitions between bands is already over 1 at 0.3 eV, the lowest energy that is looked at, so no onset is given. A clear window, in which it stays under 1 just above the plasmon, is looked for only where the plasmon lies under 5 eV.", "At 633 nm, depending on the polarisation, it reflects 45% along a, 41% along b and 41% along c, a contrast of 5 points by the unrounded values.", "Between 0.5 and 5 eV, a small sphere of it in water absorbs with its most prominent peak at 1.71 eV, where its cross-section for each volume is 15 μm² per μm³ and ε is −2.8 + 8.4i for the polarisation that absorbs most. By 5 eV that cross-section has risen further, to 60. The sphere's plasmon needs ε₁ near −3.5 and a small ε₂.", "From 3.17 eV to 4.51 eV, ε₁ is negative for one polarisation and positive for another, and that is the widest of several such stretches. But to count as hyperbolic it has to be larger in size than ε₂ in both, and no such range is 0.05 eV wide. Within that stretch it comes nearest at 4.36 eV, where ε is 1.7 + 8.1i along a, 0.37 + 6.9i along b and −0.92 + 6.5i along c."]}, "run_times": {"this_property": ["r²SCAN single point with independent-particle optics (16 atoms, 160 k-points, 40-point k-mesh for the optics, 256 bands, k·p interpolation between the k-points): 2.2 min on 4 vCPUs (AMD EPYC)."]}}